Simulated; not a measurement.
{"formula": "Sc3PdSn3", "space_group": "C2/m", "property": "optical response and colour of a metal", "method": {"name": "r²SCAN", "program": "dft", "known_error": "In our tests on 21 metals, its reflectance near 633 nm missed the measured one by 4 percentage points in the median, but by 19 to 28 in copper, TiN and AuAl₂, and in an earlier test by 38 in VN."}, "notes": ["The spectrum is that of independent particles, without local fields or spin–orbit coupling. The free electrons' damping isn't calculated, but taken as 0.1 eV. The transitions between bands are smeared by 0.1 eV, and their lifetimes, which would smooth peaks and dips, are left out.", "A reflectance is a flat surface's at normal incidence, and the colour is that of its mirror reflection in daylight. They and ε are means over polarisations. The film is free-standing and has that mean ε, and the sunlight is AM1.5G. The sphere is far smaller than the wavelength, and a value for a range is a mean over photon energy. The dip is the lowest clear local minimum from 390 to 750 nm, and its place is only rough.", "The lowest plasmon is taken as the first energy at which ε₁ rises through zero with an ε₂ under 2, or under 5 if that zero is sharp. The strongest peak of energy loss can lie far higher. Over 8 eV ε₁ often grazes zero, so the plasmon can be many eV wide, and another zero could have counted. Its energy hasn't been tested against measurement."], "values": {"unscreened_plasma_energy_of_free_electrons_eV": 2.43, "least_unscreened_plasma_energy_over_polarisations_eV": 2.15, "polarisation_of_plasmon_and_onset": "in the direction in which the crystal conducts best", "lowest_plasmon_eV": 13.87, "interband_onset_eV": null, "reflectance_percent": {"450 nm": 45, "550 nm": 45, "633 nm": 46, "650 nm": 47}, "permittivity_at_633_nm": {"ε1": 3.3, "ε2": 15}, "dip_in_reflectance": {"wavelength_nm": 400, "reflectance_percent": 42}, "interband_ε2": {"0.5 eV": 66, "0.75 eV": 46, "1 eV": 21, "1.25 eV": 19, "1.5 eV": 19, "2 eV": 15, "3 eV": 12, "5 eV": 10}, "colour_CIELAB": {"L*": 73, "a*": 1, "b*": 1, "C*": 2}, "sunlight_absorbed_by_an_opaque_piece_percent": 49, "daylight_through_a_10_nm_film_percent": 30, "width_of_hyperbolic_range_eV": 0.0, "absorption_of_a_small_sphere_in_water_um2_per_um3": {"400 to 700 nm": 16, "700 to 1350 nm": 6.6}, "mean_interband_ε2_from_800_to_2500_nm": 31}, "structure": {"cell": {"a": 10.714, "b": 4.321, "c": 14.16, "beta": 108.07}, "sites": [["Sc", "4i", 0.0301, 0, 0.3821], ["Sc", "4i", 0.0944, 0, 0.9226], ["Sc", "4i", 0.2236, 0, 0.2298], ["Pd", "4i", 0.2733, 0, 0.6155], ["Sn", "4i", 0.3617, 0, 0.4508], ["Sn", "4i", 0.3655, 0, 0.9239], ["Sn", "4i", 0.4956, 0, 0.7682]], "relaxed_in": "r²SCAN", "starting_structure": "a guess, made by putting other elements into a known structure and scaling its cell"}, "ground_state": {"method": "r²SCAN", "program": "dft", "energy_above_hull_meV_per_atom": 48, "magnetic_order": "none"}, "notes_on_the_results": {"notes": ["The free electrons' plasma energy is 2.43 eV (2.8 at 32° from a, 2.3 along b and 2.1 at 50° from c). The plasmon is given for light polarised in the direction in which the crystal conducts best. That polarisation's ε₁ first rises through zero at 1.00 eV, but with an ε₂ of 26 that is too damped to count as a plasmon. The lowest zero that is sharp, or has little loss, is the plasmon at 13.87 eV.", "For light polarised in the direction in which the crystal conducts best, the ε₂ of the transitions between bands is already over 1 at 0.3 eV, the lowest energy that is looked at, so no onset is given. A clear window, in which it stays under 1 just above the plasmon, is looked for only where the plasmon lies under 5 eV.", "At 633 nm, depending on the polarisation, the reflectance runs from 44 to 49%, a contrast of 5 points.", "The absorption of a small sphere of it in water has no strong, clear peak between 0.5 and 5 eV, but rises to 52 μm² per μm³ by 5 eV. The sphere's plasmon needs ε₁ near −3.5 and a small ε₂.", "From 3.95 eV to 4.53 eV, ε₁ is negative for one polarisation and positive for another, and that is the widest of several such stretches. But to count as hyperbolic it has to be larger in size than ε₂ in both, and no such range is 0.05 eV wide. Within that stretch it comes nearest at 4.36 eV, where ε is −2.2 + 13i at 32° from c and 1.4 + 11i along b."]}, "run_times": {"this_property": ["r²SCAN single point with independent-particle optics (14 atoms, 225 k-points, 222 bands, k·p interpolation between the k-points): 66 s on 16 vCPUs (AMD EPYC)."]}}